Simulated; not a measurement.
{"series": "O₂ molecules in amorphous InGaZnO₄ of low density (5.53 g/cm³)", "what_changes": "the site", "about": "These values are gathered from the members' own records, and the series may have further members that aren't given here. A pair of members is compared in the methods that have both. The methods disagree on it if two put it in opposite orders, each by more than any stated margin, and it's otherwise too close to tell if one is within that margin. Signs are counted likewise. A percentage is null where the mean size is within the margin. Agreement between methods doesn't show that they're right.", "quantities": [{"quantity": "the barrier of the lowest hop found at charge 0 (O₂ moves to another place), in eV", "methods_and_checks": ["Plane-wave PAW DFT in our DFT code, in periodic amorphous cells of about 72 metal atoms that a learned potential quenched and r²SCAN relaxed. r²SCAN found the structures, and the hybrids are single points there. DD-PBE0 has 1/ε∞ of exact exchange, and HISS is a double range-separated hybrid. Each site is an O that was chosen beside its cell's widest void. \"HSE06, relaxed\" is no single point, but has each structure converged again in HSE06. At each charge DFT relaxed starting structures about the site. Where a first round of those gave a form of the wanted sort, with an even number of electrons, a learned potential proposed more. The lowest form of that sort was taken, which needn't be the lowest in the cell. Where hops were searched, it then settled, step by step, into any lower minimum that it reaches with its charge kept, either over less than 0.2 eV or, if that minimum is no hop away, by a way no higher than its lowest hop. The film wasn't annealed about it. The two added O stay bonded: as a molecule at 0, a superoxide at −1 and a peroxide at −2. Unlike other even forms, the molecule was relaxed with spin, as a triplet, and has to keep at least 1.4 of its spin of 2 on its own atoms. Two separate added O may lie lower, and so may the charge −4, as two oxide ions. The first starts lay within about 3.5 Å of the chosen O, and were followed wherever they relaxed to. No dispersion correction was added, which would lower a molecule's energy in the film. Its turning and rattling are treated as harmonic vibrations, which is crude in a wide void. A hop moves the defect by over 1.5 Å, or changes which anions are bonded to each other. It keeps its charge all the way, and in r²SCAN has a barrier back of at least 0.15 eV. Ways on which the charge leaves for a band weren't aimed at, and don't count. A hop may only cross the void that it's in, and leaving that can take several times as much, so the lowest doesn't show how mobile it is. It starts beside its cell's widest void, so the barriers to leaving that are probably higher than those between narrower places. Only the triplet's moves to other voids were aimed at, and at most sites only to those in which the molecule has at least 1.6 of its spin. That shuts out narrow voids, and any where it shares its spin with the film's O. A way counts if it keeps 1.4 at every minimum, though it may have less at a saddle. Splitting, or bonding to the film's O as a singlet, may be easier. A hop's barrier is r²SCAN's highest saddle over the start, with no zero-point energy or correction for images. Where it has several, those within 0.1 eV of that one were tested too, and some lower ones, as where its prefactor is large. Its rate adds the waiting time over any of them that lengthens the wait by a quarter or more in some method. An untested one may still be the slowest. A rate is along that one way, and counts no time in any minimum but the start. A hop's end may fall further. A single hop may be undone, so these aren't the activation energies of diffusion. A hop is a site's lowest of its sort in r²SCAN, even where the defect would sooner ionise. A site has no value where none of that sort was converged, and may have none where its search suggests a lower one, so those that have one needn't be typical. Nor has it one in a method in which the hop is shallow, with a filled level at its start or a counted saddle over the conduction edge or within 0.3 eV of it. Of a site's hops that end with the same sort of bonds among anions, only the lowest counts, and none does where a lower way was left unjoined. At 14 sites of seven such defects in two compositions, r²SCAN's search was repeated with about twice the starts and paths. Two, of F and Cl in an O's place, found lower starts and hadn't ended. Of the others' 14 lowest barriers, eight stayed within 0.05 eV, and six fell, by 3 to 23%, so a lower hop is often missed. Converged again in cells four times as large, in r²SCAN at the lower cutoff, 13 barriers moved by 0.06 eV (root mean square; 4% of their mean), and one of them by about 20%. Another, which moves 26 atoms, didn't converge there. At the same structures, 94 r²SCAN barriers, none of them O₂'s, differed in VASP by 0.05 eV (root mean square; 4% of their mean), and the oxide ion's by 9%. Against the RPA at the same structures, 131 barriers of F, Cl, N₂ and the oxide ion differed by 8% in r²SCAN, 4% in HSE06, 5% in DD-PBE0 and 14% in HISS (root mean squares, over their mean of 1.3 eV). These defects' prefactors weren't tested, and nor was the harmonic approximation. We know of no measured barrier or rate that is surely this defect's, so these values are unchecked."], "members": [{"member": "cell 1, site 157", "note": "With electrons at the conduction edge, in some method it may sooner change its charge.", "r²SCAN": 1.48, "HSE06": 1.82, "DD-PBE0": 1.82, "HISS": 1.86, "HSE06, relaxed": 1.8}, {"member": "cell 2, site 116", "note": "With electrons at the conduction edge, in some method it may sooner change its charge.", "r²SCAN": 1.17, "HSE06": 1.18, "DD-PBE0": 1.18, "HISS": 1.22, "HSE06, relaxed": 1.19}, {"member": "cell 3, site 116", "note": "With electrons at the conduction edge, in some method it may sooner change its charge.", "r²SCAN": 2.73, "HSE06": 3.24, "DD-PBE0": 3.24, "HISS": 3.38, "HSE06, relaxed": 3.21}, {"member": "cell 4, site 140", "note": "With electrons at the conduction edge, in some method it may sooner change its charge.", "r²SCAN": 2.48, "HSE06": 2.7, "DD-PBE0": 2.74, "HISS": 2.86}, {"member": "cell 5, site 94", "note": "With electrons at the conduction edge, in some method it may sooner change its charge.", "r²SCAN": 0.66, "HSE06": 0.68, "DD-PBE0": 0.68, "HISS": 0.69, "HSE06, relaxed": 0.68}, {"member": "cell 6, site 97", "note": "With electrons at the conduction edge, in some method it may sooner change its charge.", "r²SCAN": 1.07, "HSE06": 1.34, "DD-PBE0": 1.32, "HISS": 1.31, "HSE06, relaxed": 1.33}, {"member": "cell 7, site 113", "note": "With electrons at the conduction edge, in some method it may sooner change its charge.", "r²SCAN": 2.3, "HSE06": 2.5, "DD-PBE0": 2.53, "HISS": 2.61, "HSE06, relaxed": 2.49}, {"member": "cell 8, site 126", "note": "With electrons at the conduction edge, in some method it may sooner change its charge.", "r²SCAN": 0.58, "HSE06": 0.57, "DD-PBE0": 0.56, "HISS": 0.53, "HSE06, relaxed": 0.57}], "agreement": {"margin": 0.05, "all methods": {"on_each_member's_sign": {"agree": 8, "disagree": 0}, "on_each_pair's_order": {"agree": 27, "disagree": 1}}, "HSE06 against r²SCAN": {"on_each_member's_sign": {"agree": 8, "disagree": 0}, "on_each_pair's_order": {"agree": 27, "disagree": 1}, "mean_difference": 0.195, "mean_absolute_difference_as_percent_of_the_mean_size": 12.7, "mean_absolute_difference_in_changes_between_members_as_percent_of_their_mean_size": 21.5}, "DD-PBE0 against r²SCAN": {"on_each_member's_sign": {"agree": 8, "disagree": 0}, "on_each_pair's_order": {"agree": 27, "disagree": 1}, "mean_difference": 0.2, "mean_absolute_difference_as_percent_of_the_mean_size": 13.2, "mean_absolute_difference_in_changes_between_members_as_percent_of_their_mean_size": 21.7}, "HISS against r²SCAN": {"on_each_member's_sign": {"agree": 8, "disagree": 0}, "on_each_pair's_order": {"agree": 27, "disagree": 1}, "mean_difference": 0.249, "mean_absolute_difference_as_percent_of_the_mean_size": 16.8, "mean_absolute_difference_in_changes_between_members_as_percent_of_their_mean_size": 27.4}, "HSE06, relaxed against r²SCAN": {"on_each_member's_sign": {"agree": 7, "disagree": 0}, "on_each_pair's_order": {"agree": 20, "disagree": 1}, "mean_difference": 0.183, "mean_absolute_difference_as_percent_of_the_mean_size": 13.0, "mean_absolute_difference_in_changes_between_members_as_percent_of_their_mean_size": 22.8}}}, {"quantity": "the level (0/−2) from the conduction edge, in eV", "methods_and_checks": ["Plane-wave PAW DFT in our DFT code, in periodic amorphous cells of about 72 metal atoms that a learned potential quenched and r²SCAN relaxed. r²SCAN found the structures, and the hybrids are single points there. DD-PBE0 has 1/ε∞ of exact exchange, and HISS is a double range-separated hybrid. Each site is an O that was chosen beside its cell's widest void. \"HSE06, relaxed\" is no single point, but has each structure converged again in HSE06. At each charge DFT relaxed starting structures about the site. Where a first round of those gave a form of the wanted sort, with an even number of electrons, a learned potential proposed more. The lowest form of that sort was taken, which needn't be the lowest in the cell. Where hops were searched, it then settled, step by step, into any lower minimum that it reaches with its charge kept, either over less than 0.2 eV or, if that minimum is no hop away, by a way no higher than its lowest hop. The film wasn't annealed about it. The two added O stay bonded: as a molecule at 0, a superoxide at −1 and a peroxide at −2. Unlike other even forms, the molecule was relaxed with spin, as a triplet, and has to keep at least 1.4 of its spin of 2 on its own atoms. Two separate added O may lie lower, and so may the charge −4, as two oxide ions. The first starts lay within about 3.5 Å of the chosen O, and were followed wherever they relaxed to. No dispersion correction was added, which would lower a molecule's energy in the film. Its turning and rattling are treated as harmonic vibrations, which is crude in a wide void. A formation energy has the Fermi level at the same method's conduction edge, counts O from ½O₂ at rest, and has Kumagai and Oba's correction for a charge's images. A level (q/q′) is the Fermi level at which those charges' lowest forms tie. Unless they say otherwise, levels are counted from the same method's conduction edge in the perfect cell, with its atoms at rest, so a positive one is in the band. The valence edge is that cell's highest filled level, and a level under it means that the holes would rather be in the band. Two charges' forms may lie at different places, and what is calculated from both then includes the energy of that move. A site that has no such form, as one that traps nothing, has no value. At 30 sites of ten such defects in three compositions, r²SCAN's search was repeated with up to twice the starts and other random shakes. Of their 55 forms, 51 kept their energy within 0.05 eV. The other four differed by 0.3 to 0.5 eV (20 to 35% of r²SCAN's mean gap), two each way, so a search can miss a lower form. In cells four times as large, relaxed again in r²SCAN at the lower cutoff and with no new search, 55 formation energies moved by 0.13 eV, and 39 levels by 0.12 (root mean squares; both about 9% of that gap). Those of charged added O, of two holes and of two trapped electrons moved by up to 0.5. At the same structures, 16 r²SCAN levels differed in VASP by 0.04 eV, and 47 formation energies by 0.08 (root mean squares; 3 and 6% of that gap). From each method's conduction edge, 27 two-electron levels of added O, and of N, F or Cl in an O's place, lay on average 0.60 eV higher in r²SCAN than in the RPA with G₀W₀'s edge, and 0.42 higher in HSE06 (20 and 14% of G₀W₀'s gap). DD-PBE0's and HISS's differed from the RPA's by 2 and 4% of it (root mean squares). No energy or level of this defect in an amorphous film was compared with a measurement, so those and their trends with composition are unchecked. We found no sound measured energy of a peroxide of In, Ga or Zn. In crystals, the enthalpies of making Li₂O₂, SrO₂ and BaO₂ from their metals' oxides and O₂ were compared with measured ones, at 298 K and with r²SCAN's harmonic modes. HSE06's were too high by 0.29 eV for each added O (a root mean square; 49% of their size), which misses our bar of 0.2 eV, DD-PBE0's by 49%, HISS's by 41% and r²SCAN's by 27%. HSE06's changes between metals were off by 17% of the measured changes, within our bar of 50%. HSE06's gap of amorphous InGaZnO₄ is 21% under measured ones, and DD-PBE0's and HISS's are 8 to 9% over."], "members": [{"member": "cell 1, site 157", "note": "Its charges' forms lie 3.4 Å apart.", "r²SCAN": 0.04, "HSE06": -0.1, "DD-PBE0": -0.58, "HISS": -0.57, "HSE06, relaxed": -0.13}, {"member": "cell 2, site 116", "note": "Its charges' forms lie 5.6 Å apart.", "r²SCAN": -0.15, "HSE06": -0.37, "DD-PBE0": -0.83, "HISS": -0.77, "HSE06, relaxed": -0.39}, {"member": "cell 3, site 116", "r²SCAN": 0.1, "HSE06": 0.0, "DD-PBE0": -0.43, "HISS": -0.36, "HSE06, relaxed": -0.03}, {"member": "cell 4, site 140", "r²SCAN": -0.54, "HSE06": -0.72, "DD-PBE0": -1.18, "HISS": -1.11, "HSE06, relaxed": -0.76}, {"member": "cell 5, site 94", "note": "Its charges' forms lie 5.0 Å apart.", "r²SCAN": -0.43, "HSE06": -0.56, "DD-PBE0": -1.0, "HISS": -0.91, "HSE06, relaxed": -0.59}, {"member": "cell 6, site 97", "note": "One of its forms is shallow in r²SCAN.", "r²SCAN": 0.09, "HSE06": -0.01, "DD-PBE0": -0.46, "HISS": -0.37, "HSE06, relaxed": -0.05}, {"member": "cell 7, site 113", "note": "Its charges' forms lie 3.0 Å apart.", "r²SCAN": -0.33, "HSE06": -0.47, "DD-PBE0": -0.91, "HISS": -0.78, "HSE06, relaxed": -0.51}, {"member": "cell 8, site 126", "note": "Its charges' forms lie 6.0 Å apart.", "r²SCAN": -0.27, "HSE06": -0.46, "DD-PBE0": -0.93, "HISS": -0.88, "HSE06, relaxed": -0.49}], "agreement": {"margin": 0.05, "all methods": {"on_each_member's_sign": {"agree": 5, "disagree": 2, "too_close_to_tell": 1}, "on_each_pair's_order": {"agree": 23, "disagree": 1, "too_close_to_tell": 4}}, "HSE06 against r²SCAN": {"on_each_member's_sign": {"agree": 5, "disagree": 0, "too_close_to_tell": 3}, "on_each_pair's_order": {"agree": 25, "disagree": 0, "too_close_to_tell": 3}, "mean_difference": -0.15, "mean_absolute_difference_as_percent_of_the_mean_size": 61.5, "mean_absolute_difference_in_changes_between_members_as_percent_of_their_mean_size": 17.3}, "DD-PBE0 against r²SCAN": {"on_each_member's_sign": {"agree": 5, "disagree": 2, "too_close_to_tell": 1}, "on_each_pair's_order": {"agree": 25, "disagree": 0, "too_close_to_tell": 3}, "mean_difference": -0.604, "mean_absolute_difference_as_percent_of_the_mean_size": 247.7, "mean_absolute_difference_in_changes_between_members_as_percent_of_their_mean_size": 22.3}, "HISS against r²SCAN": {"on_each_member's_sign": {"agree": 5, "disagree": 2, "too_close_to_tell": 1}, "on_each_pair's_order": {"agree": 23, "disagree": 1, "too_close_to_tell": 4}, "mean_difference": -0.532, "mean_absolute_difference_as_percent_of_the_mean_size": 218.5, "mean_absolute_difference_in_changes_between_members_as_percent_of_their_mean_size": 29.8}, "HSE06, relaxed against r²SCAN": {"on_each_member's_sign": {"agree": 5, "disagree": 0, "too_close_to_tell": 3}, "on_each_pair's_order": {"agree": 25, "disagree": 0, "too_close_to_tell": 3}, "mean_difference": -0.182, "mean_absolute_difference_as_percent_of_the_mean_size": 74.9, "mean_absolute_difference_in_changes_between_members_as_percent_of_their_mean_size": 16.4}}}, {"quantity": "the level (0/−1) from the conduction edge, in eV", "methods_and_checks": ["Plane-wave PAW DFT in our DFT code, in periodic amorphous cells of about 72 metal atoms that a learned potential quenched and r²SCAN relaxed. r²SCAN found the structures, and the hybrids are single points there. DD-PBE0 has 1/ε∞ of exact exchange, and HISS is a double range-separated hybrid. Each site is an O that was chosen beside its cell's widest void. \"HSE06, relaxed\" is no single point, but has each structure converged again in HSE06. At each charge DFT relaxed starting structures about the site. Where a first round of those gave a form of the wanted sort, with an even number of electrons, a learned potential proposed more. The lowest form of that sort was taken, which needn't be the lowest in the cell. Where hops were searched, it then settled, step by step, into any lower minimum that it reaches with its charge kept, either over less than 0.2 eV or, if that minimum is no hop away, by a way no higher than its lowest hop. The film wasn't annealed about it. The two added O stay bonded: as a molecule at 0, a superoxide at −1 and a peroxide at −2. Unlike other even forms, the molecule was relaxed with spin, as a triplet, and has to keep at least 1.4 of its spin of 2 on its own atoms. Two separate added O may lie lower, and so may the charge −4, as two oxide ions. The first starts lay within about 3.5 Å of the chosen O, and were followed wherever they relaxed to. No dispersion correction was added, which would lower a molecule's energy in the film. Its turning and rattling are treated as harmonic vibrations, which is crude in a wide void. A formation energy has the Fermi level at the same method's conduction edge, counts O from ½O₂ at rest, and has Kumagai and Oba's correction for a charge's images. A level (q/q′) is the Fermi level at which those charges' lowest forms tie. Unless they say otherwise, levels are counted from the same method's conduction edge in the perfect cell, with its atoms at rest, so a positive one is in the band. The valence edge is that cell's highest filled level, and a level under it means that the holes would rather be in the band. Two charges' forms may lie at different places, and what is calculated from both then includes the energy of that move. A site that has no such form, as one that traps nothing, has no value. At 30 sites of ten such defects in three compositions, r²SCAN's search was repeated with up to twice the starts and other random shakes. Of their 55 forms, 51 kept their energy within 0.05 eV. The other four differed by 0.3 to 0.5 eV (20 to 35% of r²SCAN's mean gap), two each way, so a search can miss a lower form. In cells four times as large, relaxed again in r²SCAN at the lower cutoff and with no new search, 55 formation energies moved by 0.13 eV, and 39 levels by 0.12 (root mean squares; both about 9% of that gap). Those of charged added O, of two holes and of two trapped electrons moved by up to 0.5. At the same structures, 16 r²SCAN levels differed in VASP by 0.04 eV, and 47 formation energies by 0.08 (root mean squares; 3 and 6% of that gap). From each method's conduction edge, 27 two-electron levels of added O, and of N, F or Cl in an O's place, lay on average 0.60 eV higher in r²SCAN than in the RPA with G₀W₀'s edge, and 0.42 higher in HSE06 (20 and 14% of G₀W₀'s gap). DD-PBE0's and HISS's differed from the RPA's by 2 and 4% of it (root mean squares). No energy or level of this defect in an amorphous film was compared with a measurement, so those and their trends with composition are unchecked. We found no sound measured energy of a peroxide of In, Ga or Zn. In crystals, the enthalpies of making Li₂O₂, SrO₂ and BaO₂ from their metals' oxides and O₂ were compared with measured ones, at 298 K and with r²SCAN's harmonic modes. HSE06's were too high by 0.29 eV for each added O (a root mean square; 49% of their size), which misses our bar of 0.2 eV, DD-PBE0's by 49%, HISS's by 41% and r²SCAN's by 27%. HSE06's changes between metals were off by 17% of the measured changes, within our bar of 50%. HSE06's gap of amorphous InGaZnO₄ is 21% under measured ones, and DD-PBE0's and HISS's are 8 to 9% over."], "members": [{"member": "cell 1, site 157", "r²SCAN": 0.19, "HSE06": 0.12, "DD-PBE0": -0.32, "HISS": -0.23, "HSE06, relaxed": 0.1}, {"member": "cell 2, site 116", "note": "One of its forms is shallow in r²SCAN.", "r²SCAN": -0.28, "HSE06": -0.56, "DD-PBE0": -1.03, "HISS": -1.0, "HSE06, relaxed": -0.57}, {"member": "cell 3, site 116", "r²SCAN": -0.03, "HSE06": -0.18, "DD-PBE0": -0.61, "HISS": -0.54, "HSE06, relaxed": -0.21}, {"member": "cell 4, site 140", "r²SCAN": -0.85, "HSE06": -1.1, "DD-PBE0": -1.58, "HISS": -1.59, "HSE06, relaxed": -1.12}, {"member": "cell 5, site 94", "note": "Its charges' forms lie 2.1 Å apart.", "r²SCAN": -0.28, "HSE06": -0.47, "DD-PBE0": -0.94, "HISS": -0.91, "HSE06, relaxed": -0.51}, {"member": "cell 6, site 97", "r²SCAN": 0.1, "HSE06": -0.01, "DD-PBE0": -0.45, "HISS": -0.4, "HSE06, relaxed": -0.05}, {"member": "cell 7, site 113", "note": "Its charges' forms lie 5.2 Å apart.", "r²SCAN": -0.29, "HSE06": -0.51, "DD-PBE0": -1.0, "HISS": -1.07, "HSE06, relaxed": -0.53}, {"member": "cell 8, site 126", "r²SCAN": -0.46, "HSE06": -0.79, "DD-PBE0": -1.28, "HISS": -1.31, "HSE06, relaxed": -0.82}], "agreement": {"margin": 0.05, "all methods": {"on_each_member's_sign": {"agree": 5, "disagree": 2, "too_close_to_tell": 1}, "on_each_pair's_order": {"agree": 25, "disagree": 0, "too_close_to_tell": 3}}, "HSE06 against r²SCAN": {"on_each_member's_sign": {"agree": 6, "disagree": 0, "too_close_to_tell": 2}, "on_each_pair's_order": {"agree": 25, "disagree": 0, "too_close_to_tell": 3}, "mean_difference": -0.2, "mean_absolute_difference_as_percent_of_the_mean_size": 64.5, "mean_absolute_difference_in_changes_between_members_as_percent_of_their_mean_size": 27.6}, "DD-PBE0 against r²SCAN": {"on_each_member's_sign": {"agree": 5, "disagree": 2, "too_close_to_tell": 1}, "on_each_pair's_order": {"agree": 25, "disagree": 0, "too_close_to_tell": 3}, "mean_difference": -0.664, "mean_absolute_difference_as_percent_of_the_mean_size": 214.1, "mean_absolute_difference_in_changes_between_members_as_percent_of_their_mean_size": 33.8}, "HISS against r²SCAN": {"on_each_member's_sign": {"agree": 5, "disagree": 2, "too_close_to_tell": 1}, "on_each_pair's_order": {"agree": 25, "disagree": 0, "too_close_to_tell": 3}, "mean_difference": -0.644, "mean_absolute_difference_as_percent_of_the_mean_size": 207.7, "mean_absolute_difference_in_changes_between_members_as_percent_of_their_mean_size": 47.8}, "HSE06, relaxed against r²SCAN": {"on_each_member's_sign": {"agree": 6, "disagree": 0, "too_close_to_tell": 2}, "on_each_pair's_order": {"agree": 25, "disagree": 0, "too_close_to_tell": 3}, "mean_difference": -0.226, "mean_absolute_difference_as_percent_of_the_mean_size": 73.0, "mean_absolute_difference_in_changes_between_members_as_percent_of_their_mean_size": 26.4}}}, {"quantity": "the level (−1/−2) from the conduction edge, in eV", "methods_and_checks": ["Plane-wave PAW DFT in our DFT code, in periodic amorphous cells of about 72 metal atoms that a learned potential quenched and r²SCAN relaxed. r²SCAN found the structures, and the hybrids are single points there. DD-PBE0 has 1/ε∞ of exact exchange, and HISS is a double range-separated hybrid. Each site is an O that was chosen beside its cell's widest void. \"HSE06, relaxed\" is no single point, but has each structure converged again in HSE06. At each charge DFT relaxed starting structures about the site. Where a first round of those gave a form of the wanted sort, with an even number of electrons, a learned potential proposed more. The lowest form of that sort was taken, which needn't be the lowest in the cell. Where hops were searched, it then settled, step by step, into any lower minimum that it reaches with its charge kept, either over less than 0.2 eV or, if that minimum is no hop away, by a way no higher than its lowest hop. The film wasn't annealed about it. The two added O stay bonded: as a molecule at 0, a superoxide at −1 and a peroxide at −2. Unlike other even forms, the molecule was relaxed with spin, as a triplet, and has to keep at least 1.4 of its spin of 2 on its own atoms. Two separate added O may lie lower, and so may the charge −4, as two oxide ions. The first starts lay within about 3.5 Å of the chosen O, and were followed wherever they relaxed to. No dispersion correction was added, which would lower a molecule's energy in the film. Its turning and rattling are treated as harmonic vibrations, which is crude in a wide void. A formation energy has the Fermi level at the same method's conduction edge, counts O from ½O₂ at rest, and has Kumagai and Oba's correction for a charge's images. A level (q/q′) is the Fermi level at which those charges' lowest forms tie. Unless they say otherwise, levels are counted from the same method's conduction edge in the perfect cell, with its atoms at rest, so a positive one is in the band. The valence edge is that cell's highest filled level, and a level under it means that the holes would rather be in the band. Two charges' forms may lie at different places, and what is calculated from both then includes the energy of that move. A site that has no such form, as one that traps nothing, has no value. At 30 sites of ten such defects in three compositions, r²SCAN's search was repeated with up to twice the starts and other random shakes. Of their 55 forms, 51 kept their energy within 0.05 eV. The other four differed by 0.3 to 0.5 eV (20 to 35% of r²SCAN's mean gap), two each way, so a search can miss a lower form. In cells four times as large, relaxed again in r²SCAN at the lower cutoff and with no new search, 55 formation energies moved by 0.13 eV, and 39 levels by 0.12 (root mean squares; both about 9% of that gap). Those of charged added O, of two holes and of two trapped electrons moved by up to 0.5. At the same structures, 16 r²SCAN levels differed in VASP by 0.04 eV, and 47 formation energies by 0.08 (root mean squares; 3 and 6% of that gap). From each method's conduction edge, 27 two-electron levels of added O, and of N, F or Cl in an O's place, lay on average 0.60 eV higher in r²SCAN than in the RPA with G₀W₀'s edge, and 0.42 higher in HSE06 (20 and 14% of G₀W₀'s gap). DD-PBE0's and HISS's differed from the RPA's by 2 and 4% of it (root mean squares). No energy or level of this defect in an amorphous film was compared with a measurement, so those and their trends with composition are unchecked. We found no sound measured energy of a peroxide of In, Ga or Zn. In crystals, the enthalpies of making Li₂O₂, SrO₂ and BaO₂ from their metals' oxides and O₂ were compared with measured ones, at 298 K and with r²SCAN's harmonic modes. HSE06's were too high by 0.29 eV for each added O (a root mean square; 49% of their size), which misses our bar of 0.2 eV, DD-PBE0's by 49%, HISS's by 41% and r²SCAN's by 27%. HSE06's changes between metals were off by 17% of the measured changes, within our bar of 50%. HSE06's gap of amorphous InGaZnO₄ is 21% under measured ones, and DD-PBE0's and HISS's are 8 to 9% over."], "members": [{"member": "cell 1, site 157", "note": "Its charges' forms lie 4.5 Å apart.", "r²SCAN": -0.1, "HSE06": -0.32, "DD-PBE0": -0.83, "HISS": -0.91, "HSE06, relaxed": -0.37}, {"member": "cell 2, site 116", "note": "Its charges' forms lie 5.8 Å apart. One of its forms is shallow in r²SCAN.", "r²SCAN": -0.03, "HSE06": -0.17, "DD-PBE0": -0.62, "HISS": -0.54, "HSE06, relaxed": -0.21}, {"member": "cell 3, site 116", "r²SCAN": 0.22, "HSE06": 0.18, "DD-PBE0": -0.25, "HISS": -0.18, "HSE06, relaxed": 0.16}, {"member": "cell 4, site 140", "r²SCAN": -0.23, "HSE06": -0.35, "DD-PBE0": -0.78, "HISS": -0.63, "HSE06, relaxed": -0.39}, {"member": "cell 5, site 94", "note": "Its charges' forms lie 5.8 Å apart.", "r²SCAN": -0.58, "HSE06": -0.65, "DD-PBE0": -1.07, "HISS": -0.92, "HSE06, relaxed": -0.66}, {"member": "cell 6, site 97", "note": "One of its forms is shallow in r²SCAN.", "r²SCAN": 0.07, "HSE06": -0.01, "DD-PBE0": -0.46, "HISS": -0.35, "HSE06, relaxed": -0.05}, {"member": "cell 7, site 113", "note": "Its charges' forms lie 6.1 Å apart.", "r²SCAN": -0.38, "HSE06": -0.44, "DD-PBE0": -0.82, "HISS": -0.5, "HSE06, relaxed": -0.49}, {"member": "cell 8, site 126", "note": "Its charges' forms lie 5.6 Å apart.", "r²SCAN": -0.07, "HSE06": -0.13, "DD-PBE0": -0.58, "HISS": -0.45, "HSE06, relaxed": -0.17}], "agreement": {"margin": 0.05, "all methods": {"on_each_member's_sign": {"agree": 5, "disagree": 2, "too_close_to_tell": 1}, "on_each_pair's_order": {"agree": 20, "disagree": 3, "too_close_to_tell": 5}}, "HSE06 against r²SCAN": {"on_each_member's_sign": {"agree": 6, "disagree": 0, "too_close_to_tell": 2}, "on_each_pair's_order": {"agree": 25, "disagree": 0, "too_close_to_tell": 3}, "mean_difference": -0.0988, "mean_absolute_difference_as_percent_of_the_mean_size": 47.0, "mean_absolute_difference_in_changes_between_members_as_percent_of_their_mean_size": 21.8}, "DD-PBE0 against r²SCAN": {"on_each_member's_sign": {"agree": 5, "disagree": 2, "too_close_to_tell": 1}, "on_each_pair's_order": {"agree": 23, "disagree": 0, "too_close_to_tell": 5}, "mean_difference": -0.539, "mean_absolute_difference_as_percent_of_the_mean_size": 256.5, "mean_absolute_difference_in_changes_between_members_as_percent_of_their_mean_size": 33.4}, "HISS against r²SCAN": {"on_each_member's_sign": {"agree": 5, "disagree": 2, "too_close_to_tell": 1}, "on_each_pair's_order": {"agree": 20, "disagree": 3, "too_close_to_tell": 5}, "mean_difference": -0.423, "mean_absolute_difference_as_percent_of_the_mean_size": 201.2, "mean_absolute_difference_in_changes_between_members_as_percent_of_their_mean_size": 68.4}, "HSE06, relaxed against r²SCAN": {"on_each_member's_sign": {"agree": 6, "disagree": 0, "too_close_to_tell": 2}, "on_each_pair's_order": {"agree": 25, "disagree": 0, "too_close_to_tell": 3}, "mean_difference": -0.135, "mean_absolute_difference_as_percent_of_the_mean_size": 64.3, "mean_absolute_difference_in_changes_between_members_as_percent_of_their_mean_size": 25.5}}}, {"quantity": "the correlation energy U, which is the second electron's level less the first's, in eV", "methods_and_checks": ["Plane-wave PAW DFT in our DFT code, in periodic amorphous cells of about 72 metal atoms that a learned potential quenched and r²SCAN relaxed. r²SCAN found the structures, and the hybrids are single points there. DD-PBE0 has 1/ε∞ of exact exchange, and HISS is a double range-separated hybrid. Each site is an O that was chosen beside its cell's widest void. \"HSE06, relaxed\" is no single point, but has each structure converged again in HSE06. At each charge DFT relaxed starting structures about the site. Where a first round of those gave a form of the wanted sort, with an even number of electrons, a learned potential proposed more. The lowest form of that sort was taken, which needn't be the lowest in the cell. Where hops were searched, it then settled, step by step, into any lower minimum that it reaches with its charge kept, either over less than 0.2 eV or, if that minimum is no hop away, by a way no higher than its lowest hop. The film wasn't annealed about it. The two added O stay bonded: as a molecule at 0, a superoxide at −1 and a peroxide at −2. Unlike other even forms, the molecule was relaxed with spin, as a triplet, and has to keep at least 1.4 of its spin of 2 on its own atoms. Two separate added O may lie lower, and so may the charge −4, as two oxide ions. The first starts lay within about 3.5 Å of the chosen O, and were followed wherever they relaxed to. No dispersion correction was added, which would lower a molecule's energy in the film. Its turning and rattling are treated as harmonic vibrations, which is crude in a wide void. A formation energy has the Fermi level at the same method's conduction edge, counts O from ½O₂ at rest, and has Kumagai and Oba's correction for a charge's images. A level (q/q′) is the Fermi level at which those charges' lowest forms tie. Unless they say otherwise, levels are counted from the same method's conduction edge in the perfect cell, with its atoms at rest, so a positive one is in the band. The valence edge is that cell's highest filled level, and a level under it means that the holes would rather be in the band. Two charges' forms may lie at different places, and what is calculated from both then includes the energy of that move. A site that has no such form, as one that traps nothing, has no value. At 30 sites of ten such defects in three compositions, r²SCAN's search was repeated with up to twice the starts and other random shakes. Of their 55 forms, 51 kept their energy within 0.05 eV. The other four differed by 0.3 to 0.5 eV (20 to 35% of r²SCAN's mean gap), two each way, so a search can miss a lower form. In cells four times as large, relaxed again in r²SCAN at the lower cutoff and with no new search, 55 formation energies moved by 0.13 eV, and 39 levels by 0.12 (root mean squares; both about 9% of that gap). Those of charged added O, of two holes and of two trapped electrons moved by up to 0.5. At the same structures, 16 r²SCAN levels differed in VASP by 0.04 eV, and 47 formation energies by 0.08 (root mean squares; 3 and 6% of that gap). From each method's conduction edge, 27 two-electron levels of added O, and of N, F or Cl in an O's place, lay on average 0.60 eV higher in r²SCAN than in the RPA with G₀W₀'s edge, and 0.42 higher in HSE06 (20 and 14% of G₀W₀'s gap). DD-PBE0's and HISS's differed from the RPA's by 2 and 4% of it (root mean squares). No energy or level of this defect in an amorphous film was compared with a measurement, so those and their trends with composition are unchecked. We found no sound measured energy of a peroxide of In, Ga or Zn. In crystals, the enthalpies of making Li₂O₂, SrO₂ and BaO₂ from their metals' oxides and O₂ were compared with measured ones, at 298 K and with r²SCAN's harmonic modes. HSE06's were too high by 0.29 eV for each added O (a root mean square; 49% of their size), which misses our bar of 0.2 eV, DD-PBE0's by 49%, HISS's by 41% and r²SCAN's by 27%. HSE06's changes between metals were off by 17% of the measured changes, within our bar of 50%. HSE06's gap of amorphous InGaZnO₄ is 21% under measured ones, and DD-PBE0's and HISS's are 8 to 9% over."], "members": [{"member": "cell 1, site 157", "note": "Its charges' forms lie up to 4.5 Å apart.", "r²SCAN": -0.29, "HSE06": -0.44, "DD-PBE0": -0.51, "HISS": -0.68, "HSE06, relaxed": -0.46}, {"member": "cell 2, site 116", "note": "Its charges' forms lie up to 5.8 Å apart. One of its forms is shallow in r²SCAN.", "r²SCAN": 0.25, "HSE06": 0.39, "DD-PBE0": 0.41, "HISS": 0.47, "HSE06, relaxed": 0.35}, {"member": "cell 3, site 116", "r²SCAN": 0.25, "HSE06": 0.36, "DD-PBE0": 0.36, "HISS": 0.36, "HSE06, relaxed": 0.37}, {"member": "cell 4, site 140", "r²SCAN": 0.62, "HSE06": 0.75, "DD-PBE0": 0.8, "HISS": 0.96, "HSE06, relaxed": 0.74}, {"member": "cell 5, site 94", "note": "Its charges' forms lie up to 5.8 Å apart.", "r²SCAN": -0.3, "HSE06": -0.17, "DD-PBE0": -0.14, "HISS": -0.01, "HSE06, relaxed": -0.15}, {"member": "cell 6, site 97", "note": "One of its forms is shallow in r²SCAN.", "r²SCAN": -0.04, "HSE06": 0.0, "DD-PBE0": -0.01, "HISS": 0.05, "HSE06, relaxed": 0.0}, {"member": "cell 7, site 113", "note": "Its charges' forms lie up to 6.1 Å apart.", "r²SCAN": -0.1, "HSE06": 0.06, "DD-PBE0": 0.18, "HISS": 0.57, "HSE06, relaxed": 0.04}, {"member": "cell 8, site 126", "note": "Its charges' forms lie up to 6.0 Å apart.", "r²SCAN": 0.39, "HSE06": 0.66, "DD-PBE0": 0.7, "HISS": 0.86, "HSE06, relaxed": 0.64}], "agreement": {"margin": 0.05, "all methods": {"on_each_member's_sign": {"agree": 5, "disagree": 1, "too_close_to_tell": 2}, "on_each_pair's_order": {"agree": 23, "disagree": 3, "too_close_to_tell": 2}}, "HSE06 against r²SCAN": {"on_each_member's_sign": {"agree": 6, "disagree": 1, "too_close_to_tell": 1}, "on_each_pair's_order": {"agree": 25, "disagree": 1, "too_close_to_tell": 2}, "mean_difference": 0.104, "mean_absolute_difference_as_percent_of_the_mean_size": 50.4, "mean_absolute_difference_in_changes_between_members_as_percent_of_their_mean_size": 32.5}, "DD-PBE0 against r²SCAN": {"on_each_member's_sign": {"agree": 6, "disagree": 1, "too_close_to_tell": 1}, "on_each_pair's_order": {"agree": 25, "disagree": 1, "too_close_to_tell": 2}, "mean_difference": 0.126, "mean_absolute_difference_as_percent_of_the_mean_size": 64.7, "mean_absolute_difference_in_changes_between_members_as_percent_of_their_mean_size": 46.2}, "HISS against r²SCAN": {"on_each_member's_sign": {"agree": 5, "disagree": 1, "too_close_to_tell": 2}, "on_each_pair's_order": {"agree": 23, "disagree": 3, "too_close_to_tell": 2}, "mean_difference": 0.225, "mean_absolute_difference_as_percent_of_the_mean_size": 115.2, "mean_absolute_difference_in_changes_between_members_as_percent_of_their_mean_size": 90.2}, "HSE06, relaxed against r²SCAN": {"on_each_member's_sign": {"agree": 6, "disagree": 0, "too_close_to_tell": 2}, "on_each_pair's_order": {"agree": 25, "disagree": 0, "too_close_to_tell": 3}, "mean_difference": 0.0937, "mean_absolute_difference_as_percent_of_the_mean_size": 48.7, "mean_absolute_difference_in_changes_between_members_as_percent_of_their_mean_size": 32.3}}}, {"quantity": "the formation energy at charge 0, in eV", "methods_and_checks": ["Plane-wave PAW DFT in our DFT code, in periodic amorphous cells of about 72 metal atoms that a learned potential quenched and r²SCAN relaxed. r²SCAN found the structures, and the hybrids are single points there. DD-PBE0 has 1/ε∞ of exact exchange, and HISS is a double range-separated hybrid. Each site is an O that was chosen beside its cell's widest void. \"HSE06, relaxed\" is no single point, but has each structure converged again in HSE06. At each charge DFT relaxed starting structures about the site. Where a first round of those gave a form of the wanted sort, with an even number of electrons, a learned potential proposed more. The lowest form of that sort was taken, which needn't be the lowest in the cell. Where hops were searched, it then settled, step by step, into any lower minimum that it reaches with its charge kept, either over less than 0.2 eV or, if that minimum is no hop away, by a way no higher than its lowest hop. The film wasn't annealed about it. The two added O stay bonded: as a molecule at 0, a superoxide at −1 and a peroxide at −2. Unlike other even forms, the molecule was relaxed with spin, as a triplet, and has to keep at least 1.4 of its spin of 2 on its own atoms. Two separate added O may lie lower, and so may the charge −4, as two oxide ions. The first starts lay within about 3.5 Å of the chosen O, and were followed wherever they relaxed to. No dispersion correction was added, which would lower a molecule's energy in the film. Its turning and rattling are treated as harmonic vibrations, which is crude in a wide void. A formation energy has the Fermi level at the same method's conduction edge, counts O from ½O₂ at rest, and has Kumagai and Oba's correction for a charge's images. A level (q/q′) is the Fermi level at which those charges' lowest forms tie. Unless they say otherwise, levels are counted from the same method's conduction edge in the perfect cell, with its atoms at rest, so a positive one is in the band. The valence edge is that cell's highest filled level, and a level under it means that the holes would rather be in the band. Two charges' forms may lie at different places, and what is calculated from both then includes the energy of that move. A site that has no such form, as one that traps nothing, has no value. At 30 sites of ten such defects in three compositions, r²SCAN's search was repeated with up to twice the starts and other random shakes. Of their 55 forms, 51 kept their energy within 0.05 eV. The other four differed by 0.3 to 0.5 eV (20 to 35% of r²SCAN's mean gap), two each way, so a search can miss a lower form. In cells four times as large, relaxed again in r²SCAN at the lower cutoff and with no new search, 55 formation energies moved by 0.13 eV, and 39 levels by 0.12 (root mean squares; both about 9% of that gap). Those of charged added O, of two holes and of two trapped electrons moved by up to 0.5. At the same structures, 16 r²SCAN levels differed in VASP by 0.04 eV, and 47 formation energies by 0.08 (root mean squares; 3 and 6% of that gap). From each method's conduction edge, 27 two-electron levels of added O, and of N, F or Cl in an O's place, lay on average 0.60 eV higher in r²SCAN than in the RPA with G₀W₀'s edge, and 0.42 higher in HSE06 (20 and 14% of G₀W₀'s gap). DD-PBE0's and HISS's differed from the RPA's by 2 and 4% of it (root mean squares). No energy or level of this defect in an amorphous film was compared with a measurement, so those and their trends with composition are unchecked. We found no sound measured energy of a peroxide of In, Ga or Zn. In crystals, the enthalpies of making Li₂O₂, SrO₂ and BaO₂ from their metals' oxides and O₂ were compared with measured ones, at 298 K and with r²SCAN's harmonic modes. HSE06's were too high by 0.29 eV for each added O (a root mean square; 49% of their size), which misses our bar of 0.2 eV, DD-PBE0's by 49%, HISS's by 41% and r²SCAN's by 27%. HSE06's changes between metals were off by 17% of the measured changes, within our bar of 50%. HSE06's gap of amorphous InGaZnO₄ is 21% under measured ones, and DD-PBE0's and HISS's are 8 to 9% over."], "members": [{"member": "cell 1, site 157", "r²SCAN": -0.13, "HSE06": 0.1, "DD-PBE0": 0.09, "HISS": 0.06, "HSE06, relaxed": 0.09}, {"member": "cell 2, site 116", "r²SCAN": 0.55, "HSE06": 1.07, "DD-PBE0": 1.05, "HISS": 1.02, "HSE06, relaxed": 1.04}, {"member": "cell 3, site 116", "r²SCAN": -0.08, "HSE06": 0.22, "DD-PBE0": 0.24, "HISS": 0.33, "HSE06, relaxed": 0.24}, {"member": "cell 4, site 140", "r²SCAN": 0.08, "HSE06": 0.5, "DD-PBE0": 0.49, "HISS": 0.46, "HSE06, relaxed": 0.49}, {"member": "cell 5, site 94", "r²SCAN": 0.25, "HSE06": 0.63, "DD-PBE0": 0.61, "HISS": 0.55, "HSE06, relaxed": 0.62}, {"member": "cell 6, site 97", "r²SCAN": -0.17, "HSE06": 0.04, "DD-PBE0": 0.03, "HISS": 0.01, "HSE06, relaxed": 0.03}, {"member": "cell 7, site 113", "r²SCAN": 0.24, "HSE06": 0.62, "DD-PBE0": 0.6, "HISS": 0.54, "HSE06, relaxed": 0.61}, {"member": "cell 8, site 126", "r²SCAN": 0.16, "HSE06": 0.59, "DD-PBE0": 0.58, "HISS": 0.54, "HSE06, relaxed": 0.57}], "agreement": {"margin": 0.05, "all methods": {"on_each_member's_sign": {"agree": 5, "disagree": 2, "too_close_to_tell": 1}, "on_each_pair's_order": {"agree": 23, "disagree": 0, "too_close_to_tell": 5}}, "HSE06 against r²SCAN": {"on_each_member's_sign": {"agree": 5, "disagree": 2, "too_close_to_tell": 1}, "on_each_pair's_order": {"agree": 23, "disagree": 0, "too_close_to_tell": 5}, "mean_difference": 0.359, "mean_absolute_difference_as_percent_of_the_mean_size": 172.9, "mean_absolute_difference_in_changes_between_members_as_percent_of_their_mean_size": 44.2}, "DD-PBE0 against r²SCAN": {"on_each_member's_sign": {"agree": 5, "disagree": 2, "too_close_to_tell": 1}, "on_each_pair's_order": {"agree": 23, "disagree": 0, "too_close_to_tell": 5}, "mean_difference": 0.349, "mean_absolute_difference_as_percent_of_the_mean_size": 168.1, "mean_absolute_difference_in_changes_between_members_as_percent_of_their_mean_size": 42.2}, "HISS against r²SCAN": {"on_each_member's_sign": {"agree": 5, "disagree": 2, "too_close_to_tell": 1}, "on_each_pair's_order": {"agree": 23, "disagree": 0, "too_close_to_tell": 5}, "mean_difference": 0.326, "mean_absolute_difference_as_percent_of_the_mean_size": 157.2, "mean_absolute_difference_in_changes_between_members_as_percent_of_their_mean_size": 43.2}, "HSE06, relaxed against r²SCAN": {"on_each_member's_sign": {"agree": 5, "disagree": 2, "too_close_to_tell": 1}, "on_each_pair's_order": {"agree": 23, "disagree": 0, "too_close_to_tell": 5}, "mean_difference": 0.349, "mean_absolute_difference_as_percent_of_the_mean_size": 168.1, "mean_absolute_difference_in_changes_between_members_as_percent_of_their_mean_size": 40.7}}}, {"quantity": "the formation energy at charge −1, in eV", "methods_and_checks": ["Plane-wave PAW DFT in our DFT code, in periodic amorphous cells of about 72 metal atoms that a learned potential quenched and r²SCAN relaxed. r²SCAN found the structures, and the hybrids are single points there. DD-PBE0 has 1/ε∞ of exact exchange, and HISS is a double range-separated hybrid. Each site is an O that was chosen beside its cell's widest void. \"HSE06, relaxed\" is no single point, but has each structure converged again in HSE06. At each charge DFT relaxed starting structures about the site. Where a first round of those gave a form of the wanted sort, with an even number of electrons, a learned potential proposed more. The lowest form of that sort was taken, which needn't be the lowest in the cell. Where hops were searched, it then settled, step by step, into any lower minimum that it reaches with its charge kept, either over less than 0.2 eV or, if that minimum is no hop away, by a way no higher than its lowest hop. The film wasn't annealed about it. The two added O stay bonded: as a molecule at 0, a superoxide at −1 and a peroxide at −2. Unlike other even forms, the molecule was relaxed with spin, as a triplet, and has to keep at least 1.4 of its spin of 2 on its own atoms. Two separate added O may lie lower, and so may the charge −4, as two oxide ions. The first starts lay within about 3.5 Å of the chosen O, and were followed wherever they relaxed to. No dispersion correction was added, which would lower a molecule's energy in the film. Its turning and rattling are treated as harmonic vibrations, which is crude in a wide void. A formation energy has the Fermi level at the same method's conduction edge, counts O from ½O₂ at rest, and has Kumagai and Oba's correction for a charge's images. A level (q/q′) is the Fermi level at which those charges' lowest forms tie. Unless they say otherwise, levels are counted from the same method's conduction edge in the perfect cell, with its atoms at rest, so a positive one is in the band. The valence edge is that cell's highest filled level, and a level under it means that the holes would rather be in the band. Two charges' forms may lie at different places, and what is calculated from both then includes the energy of that move. A site that has no such form, as one that traps nothing, has no value. At 30 sites of ten such defects in three compositions, r²SCAN's search was repeated with up to twice the starts and other random shakes. Of their 55 forms, 51 kept their energy within 0.05 eV. The other four differed by 0.3 to 0.5 eV (20 to 35% of r²SCAN's mean gap), two each way, so a search can miss a lower form. In cells four times as large, relaxed again in r²SCAN at the lower cutoff and with no new search, 55 formation energies moved by 0.13 eV, and 39 levels by 0.12 (root mean squares; both about 9% of that gap). Those of charged added O, of two holes and of two trapped electrons moved by up to 0.5. At the same structures, 16 r²SCAN levels differed in VASP by 0.04 eV, and 47 formation energies by 0.08 (root mean squares; 3 and 6% of that gap). From each method's conduction edge, 27 two-electron levels of added O, and of N, F or Cl in an O's place, lay on average 0.60 eV higher in r²SCAN than in the RPA with G₀W₀'s edge, and 0.42 higher in HSE06 (20 and 14% of G₀W₀'s gap). DD-PBE0's and HISS's differed from the RPA's by 2 and 4% of it (root mean squares). No energy or level of this defect in an amorphous film was compared with a measurement, so those and their trends with composition are unchecked. We found no sound measured energy of a peroxide of In, Ga or Zn. In crystals, the enthalpies of making Li₂O₂, SrO₂ and BaO₂ from their metals' oxides and O₂ were compared with measured ones, at 298 K and with r²SCAN's harmonic modes. HSE06's were too high by 0.29 eV for each added O (a root mean square; 49% of their size), which misses our bar of 0.2 eV, DD-PBE0's by 49%, HISS's by 41% and r²SCAN's by 27%. HSE06's changes between metals were off by 17% of the measured changes, within our bar of 50%. HSE06's gap of amorphous InGaZnO₄ is 21% under measured ones, and DD-PBE0's and HISS's are 8 to 9% over."], "members": [{"member": "cell 1, site 157", "r²SCAN": 0.05, "HSE06": 0.22, "DD-PBE0": -0.23, "HISS": -0.17, "HSE06, relaxed": 0.19}, {"member": "cell 2, site 116", "note": "One of its forms is shallow in r²SCAN.", "r²SCAN": 0.27, "HSE06": 0.51, "DD-PBE0": 0.03, "HISS": 0.02, "HSE06, relaxed": 0.47}, {"member": "cell 3, site 116", "r²SCAN": -0.1, "HSE06": 0.04, "DD-PBE0": -0.37, "HISS": -0.22, "HSE06, relaxed": 0.02}, {"member": "cell 4, site 140", "r²SCAN": -0.78, "HSE06": -0.59, "DD-PBE0": -1.08, "HISS": -1.13, "HSE06, relaxed": -0.64}, {"member": "cell 5, site 94", "r²SCAN": -0.03, "HSE06": 0.16, "DD-PBE0": -0.33, "HISS": -0.36, "HSE06, relaxed": 0.11}, {"member": "cell 6, site 97", "r²SCAN": -0.06, "HSE06": 0.02, "DD-PBE0": -0.42, "HISS": -0.38, "HSE06, relaxed": -0.02}, {"member": "cell 7, site 113", "r²SCAN": -0.05, "HSE06": 0.11, "DD-PBE0": -0.41, "HISS": -0.53, "HSE06, relaxed": 0.08}, {"member": "cell 8, site 126", "r²SCAN": -0.31, "HSE06": -0.2, "DD-PBE0": -0.7, "HISS": -0.77, "HSE06, relaxed": -0.24}], "agreement": {"margin": 0.05, "all methods": {"on_each_member's_sign": {"agree": 2, "disagree": 3, "too_close_to_tell": 3}, "on_each_pair's_order": {"agree": 21, "disagree": 3, "too_close_to_tell": 4}}, "HSE06 against r²SCAN": {"on_each_member's_sign": {"agree": 3, "disagree": 0, "too_close_to_tell": 5}, "on_each_pair's_order": {"agree": 23, "disagree": 0, "too_close_to_tell": 5}, "mean_difference": 0.16, "mean_absolute_difference_as_percent_of_the_mean_size": 77.6, "mean_absolute_difference_in_changes_between_members_as_percent_of_their_mean_size": 17.9}, "DD-PBE0 against r²SCAN": {"on_each_member's_sign": {"agree": 4, "disagree": 0, "too_close_to_tell": 4}, "on_each_pair's_order": {"agree": 22, "disagree": 0, "too_close_to_tell": 6}, "mean_difference": -0.312, "mean_absolute_difference_as_percent_of_the_mean_size": 151.5, "mean_absolute_difference_in_changes_between_members_as_percent_of_their_mean_size": 18.6}, "HISS against r²SCAN": {"on_each_member's_sign": {"agree": 4, "disagree": 0, "too_close_to_tell": 4}, "on_each_pair's_order": {"agree": 21, "disagree": 1, "too_close_to_tell": 6}, "mean_difference": -0.316, "mean_absolute_difference_as_percent_of_the_mean_size": 153.3, "mean_absolute_difference_in_changes_between_members_as_percent_of_their_mean_size": 43.0}, "HSE06, relaxed against r²SCAN": {"on_each_member's_sign": {"agree": 3, "disagree": 0, "too_close_to_tell": 5}, "on_each_pair's_order": {"agree": 23, "disagree": 0, "too_close_to_tell": 5}, "mean_difference": 0.122, "mean_absolute_difference_as_percent_of_the_mean_size": 59.4, "mean_absolute_difference_in_changes_between_members_as_percent_of_their_mean_size": 16.4}}}, {"quantity": "the formation energy at charge −2, in eV", "methods_and_checks": ["Plane-wave PAW DFT in our DFT code, in periodic amorphous cells of about 72 metal atoms that a learned potential quenched and r²SCAN relaxed. r²SCAN found the structures, and the hybrids are single points there. DD-PBE0 has 1/ε∞ of exact exchange, and HISS is a double range-separated hybrid. Each site is an O that was chosen beside its cell's widest void. \"HSE06, relaxed\" is no single point, but has each structure converged again in HSE06. At each charge DFT relaxed starting structures about the site. Where a first round of those gave a form of the wanted sort, with an even number of electrons, a learned potential proposed more. The lowest form of that sort was taken, which needn't be the lowest in the cell. Where hops were searched, it then settled, step by step, into any lower minimum that it reaches with its charge kept, either over less than 0.2 eV or, if that minimum is no hop away, by a way no higher than its lowest hop. The film wasn't annealed about it. The two added O stay bonded: as a molecule at 0, a superoxide at −1 and a peroxide at −2. Unlike other even forms, the molecule was relaxed with spin, as a triplet, and has to keep at least 1.4 of its spin of 2 on its own atoms. Two separate added O may lie lower, and so may the charge −4, as two oxide ions. The first starts lay within about 3.5 Å of the chosen O, and were followed wherever they relaxed to. No dispersion correction was added, which would lower a molecule's energy in the film. Its turning and rattling are treated as harmonic vibrations, which is crude in a wide void. A formation energy has the Fermi level at the same method's conduction edge, counts O from ½O₂ at rest, and has Kumagai and Oba's correction for a charge's images. A level (q/q′) is the Fermi level at which those charges' lowest forms tie. Unless they say otherwise, levels are counted from the same method's conduction edge in the perfect cell, with its atoms at rest, so a positive one is in the band. The valence edge is that cell's highest filled level, and a level under it means that the holes would rather be in the band. Two charges' forms may lie at different places, and what is calculated from both then includes the energy of that move. A site that has no such form, as one that traps nothing, has no value. At 30 sites of ten such defects in three compositions, r²SCAN's search was repeated with up to twice the starts and other random shakes. Of their 55 forms, 51 kept their energy within 0.05 eV. The other four differed by 0.3 to 0.5 eV (20 to 35% of r²SCAN's mean gap), two each way, so a search can miss a lower form. In cells four times as large, relaxed again in r²SCAN at the lower cutoff and with no new search, 55 formation energies moved by 0.13 eV, and 39 levels by 0.12 (root mean squares; both about 9% of that gap). Those of charged added O, of two holes and of two trapped electrons moved by up to 0.5. At the same structures, 16 r²SCAN levels differed in VASP by 0.04 eV, and 47 formation energies by 0.08 (root mean squares; 3 and 6% of that gap). From each method's conduction edge, 27 two-electron levels of added O, and of N, F or Cl in an O's place, lay on average 0.60 eV higher in r²SCAN than in the RPA with G₀W₀'s edge, and 0.42 higher in HSE06 (20 and 14% of G₀W₀'s gap). DD-PBE0's and HISS's differed from the RPA's by 2 and 4% of it (root mean squares). No energy or level of this defect in an amorphous film was compared with a measurement, so those and their trends with composition are unchecked. We found no sound measured energy of a peroxide of In, Ga or Zn. In crystals, the enthalpies of making Li₂O₂, SrO₂ and BaO₂ from their metals' oxides and O₂ were compared with measured ones, at 298 K and with r²SCAN's harmonic modes. HSE06's were too high by 0.29 eV for each added O (a root mean square; 49% of their size), which misses our bar of 0.2 eV, DD-PBE0's by 49%, HISS's by 41% and r²SCAN's by 27%. HSE06's changes between metals were off by 17% of the measured changes, within our bar of 50%. HSE06's gap of amorphous InGaZnO₄ is 21% under measured ones, and DD-PBE0's and HISS's are 8 to 9% over."], "members": [{"member": "cell 1, site 157", "r²SCAN": -0.05, "HSE06": -0.1, "DD-PBE0": -1.07, "HISS": -1.08, "HSE06, relaxed": -0.18}, {"member": "cell 2, site 116", "r²SCAN": 0.24, "HSE06": 0.34, "DD-PBE0": -0.6, "HISS": -0.51, "HSE06, relaxed": 0.26}, {"member": "cell 3, site 116", "r²SCAN": 0.12, "HSE06": 0.22, "DD-PBE0": -0.62, "HISS": -0.4, "HSE06, relaxed": 0.18}, {"member": "cell 4, site 140", "r²SCAN": -1.01, "HSE06": -0.94, "DD-PBE0": -1.86, "HISS": -1.76, "HSE06, relaxed": -1.02}, {"member": "cell 5, site 94", "r²SCAN": -0.6, "HSE06": -0.48, "DD-PBE0": -1.4, "HISS": -1.28, "HSE06, relaxed": -0.55}, {"member": "cell 6, site 97", "note": "One of its forms is shallow in r²SCAN.", "r²SCAN": 0.0, "HSE06": 0.01, "DD-PBE0": -0.88, "HISS": -0.73, "HSE06, relaxed": -0.07}, {"member": "cell 7, site 113", "r²SCAN": -0.43, "HSE06": -0.33, "DD-PBE0": -1.22, "HISS": -1.03, "HSE06, relaxed": -0.41}, {"member": "cell 8, site 126", "r²SCAN": -0.38, "HSE06": -0.33, "DD-PBE0": -1.28, "HISS": -1.22, "HSE06, relaxed": -0.41}], "agreement": {"margin": 0.05, "all methods": {"on_each_member's_sign": {"agree": 4, "disagree": 2, "too_close_to_tell": 2}, "on_each_pair's_order": {"agree": 24, "disagree": 1, "too_close_to_tell": 3}}, "HSE06 against r²SCAN": {"on_each_member's_sign": {"agree": 6, "disagree": 0, "too_close_to_tell": 2}, "on_each_pair's_order": {"agree": 26, "disagree": 0, "too_close_to_tell": 2}, "mean_difference": 0.0625, "mean_absolute_difference_as_percent_of_the_mean_size": 21.2, "mean_absolute_difference_in_changes_between_members_as_percent_of_their_mean_size": 13.0}, "DD-PBE0 against r²SCAN": {"on_each_member's_sign": {"agree": 4, "disagree": 2, "too_close_to_tell": 2}, "on_each_pair's_order": {"agree": 25, "disagree": 0, "too_close_to_tell": 3}, "mean_difference": -0.853, "mean_absolute_difference_as_percent_of_the_mean_size": 241.0, "mean_absolute_difference_in_changes_between_members_as_percent_of_their_mean_size": 19.8}, "HISS against r²SCAN": {"on_each_member's_sign": {"agree": 4, "disagree": 2, "too_close_to_tell": 2}, "on_each_pair's_order": {"agree": 24, "disagree": 1, "too_close_to_tell": 3}, "mean_difference": -0.738, "mean_absolute_difference_as_percent_of_the_mean_size": 208.5, "mean_absolute_difference_in_changes_between_members_as_percent_of_their_mean_size": 35.8}, "HSE06, relaxed against r²SCAN": {"on_each_member's_sign": {"agree": 6, "disagree": 0, "too_close_to_tell": 2}, "on_each_pair's_order": {"agree": 26, "disagree": 0, "too_close_to_tell": 2}, "mean_difference": -0.0113, "mean_absolute_difference_as_percent_of_the_mean_size": 13.8, "mean_absolute_difference_in_changes_between_members_as_percent_of_their_mean_size": 15.1}}}]}